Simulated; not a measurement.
{"formula": "Nb3Sn", "space_group": "Pm-3n", "property": "relaxed structure and ground state", "method": {"name": "optB86b-vdW", "program": "VASP 6.6.1", "in_general": "The crystal is relaxed with density functional theory in VASP, a plane-wave PAW code, using optB86b-vdW, a nonlocal van der Waals functional, with spin. DFT starts from a learned potential's guess (PET-MAD or PET-OMat) where that lies near the starting structure, and from the starting structure too where the guess goes far. A few collinear magnetic orders are tried wherever a moment survives, and the relaxation keeps the starting symmetry unless such an order lowers it. All this is at 0 K, for perfectly ordered crystals, without zero-point energy, spin–orbit coupling or a Hubbard U. VASP gives the energies, forces and stresses, and our own optimiser moves the atoms and the cell, with the stress corrected for the finite cutoff."}, "values": {"volume_Å3_per_atom": 18.44, "density_g_per_cm3": 8.95, "formation_energy_eV_per_atom": -0.183, "band_gap_eV": 0.0, "magnetic_order": "none"}, "structure": {"cell": {"a": 5.284}, "sites": [["Nb", "6c", 0.25, 0, 0.5], ["Sn", "2a", 0, 0, 0]], "relaxed_in": "optB86b-vdW", "starting_structure": "a measured one from the Crystallography Open Database", "before_relaxation": {"space_group": "Pm-3n", "cell": {"a": 5.289}, "sites": [["Nb", "6c", 0.25, 0, 0.5], ["Sn", "2a", 0, 0, 0]]}}, "measured": ["Measured at an unlisted temperature: a = 5.289 Å (Transactions of the Metallurgical Society of AIME 230, 1494, 1964; COD 1523423). The relaxed volume is 0.3% smaller."], "notes_on_the_results": {"notes": ["Relaxed Nb₃Sn: space group Pm-3n, 8 atoms in the primitive cell, 18.44 Å³ per atom, 8.95 g/cm³", "Neighbours: Nb has 10 Nb (2 at 2.64 and 8 at 3.24 Å) and 4 Sn at 2.95 Å. Sn has 12 Nb at 2.95 Å [icosahedron].", "Formation energy: −0.183 eV per atom, from bcc Nb (space group Im-3m) and white Sn (space group I4_1/amd; optB86b-vdW puts this form 23 meV per atom lower than grey Sn).", "Magnetism: no moments. No lower state came from starting with parallel or opposed spins.", "Band gap (optB86b-vdW): none, so it is a metal. The density of states at the Fermi level, averaged over about 0.1 eV, is 1.90 per eV per atom."]}, "run_times": {"this_calculation": ["The learned potential PET-MAD, first guess at the structure, which DFT may not use (8 atoms): 15 s on 4 vCPUs (AMD EPYC).", "VASP, optB86b-vdW single point, 6 runs (8 atoms): from 49 s (32 k-points, spin-polarised, light settings) to 2.8 min (256 k-points, spin-polarised, light settings) on 16 vCPUs, summing to 11 min.", "VASP, optB86b-vdW single point, 3 runs (16 atoms, 128 k-points, spin-polarised, light settings): 3.6 to 6.1 min each on 32 vCPUs (AMD EPYC), summing to 14 min.", "The learned potential PET-OMat, finite-difference Hessian to precondition DFT's relaxation (8 atoms): 10 s on 4 vCPUs (Intel Xeon).", "VASP, optB86b-vdW relaxation (8 atoms, 128 k-points, 3 steps): 3.0 min on 16 vCPUs (AMD EPYC).", "VASP, optB86b-vdW single point with band energies (8 atoms, 500 k-points, bands at 48 k-points): 2.1 min on 16 vCPUs (AMD EPYC).", "Together these used 11 vCPU-hours."]}}